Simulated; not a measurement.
{"formula": "C16H18O3", "space_group": "P2_1", "property": "band gap", "method": {"name": "HSE06, without phonons or spin–orbit coupling, but for the values that name the coupling", "program": "dft", "known_error": ""}, "notes": ["HSE06's band edges were sought on its k-mesh, at points where the ground state's bands lie at or near their edges, and where its own levels pointed to a narrower gap. So a place that symmetry doesn't fix is usually taken from those bands, and is only rough.", "Coordinates of k are in the reciprocal axes of the conventional cell."], "values": {"band_gap_eV": 3.42, "gap_type": "indirect", "valence_top_at": "near k = (0.5, 0.3, −0.5)", "conduction_bottom_at": "zone-boundary point k = (0, 0, 0.5)", "least_direct_gap_eV": 3.45, "least_direct_gap_at": "zone-boundary point k = (0.5, 0, −0.5)", "band_gap_with_spin_orbit_eV": 3.42}, "structure": {"cell": {"a": 8.648, "b": 5.01, "c": 14.232, "beta": 104.68}, "sites": [["C", "2a", 0.0095, 0, 0.1743], ["C", "2a", 0.0285, 0.1694, 0.706], ["C", "2a", 0.058, 0.6496, 0.9142], ["C", "2a", 0.0828, 0.2999, 0.7949], ["C", "2a", 0.1244, 0.9596, 0.6705], ["C", "2a", 0.1237, 0.7423, 0.3512], ["C", "2a", 0.1631, 0.0684, 0.2303], ["C", "2a", 0.1919, 0.5713, 0.9783], ["C", "2a", 0.191, 0.4374, 0.5093], ["C", "2a", 0.2149, 0.9377, 0.3191], ["C", "2a", 0.2219, 0.6524, 0.4439], ["C", "2a", 0.2523, 0.2545, 0.8558], ["C", "2a", 0.2709, 0.3156, 0.964], ["C", "2a", 0.3584, 0.7973, 0.4599], ["C", "2a", 0.3666, 0.4247, 0.8144], ["C", "2a", 0.3865, 0.3677, 0.2514], ["H", "2a", -0.0042, 0.8284, 0.9269], ["H", "2a", 0.091, 0.7589, 0.6887], ["H", "2a", 0.1054, 0.9689, 0.592], ["H", "2a", 0.0932, 0.4862, 0.5422], ["H", "2a", 0.1602, 0.2499, 0.4697], ["H", "2a", 0.2143, 0.1532, 0.9955], ["H", "2a", 0.2523, 0.9811, 0.7022], ["H", "2a", 0.241, 0.6829, 0.0446], ["H", "2a", 0.2832, 0.044, 0.8517], ["H", "2a", 0.2976, 0.4028, 0.5683], ["H", "2a", 0.3602, 0.4686, 0.3134], ["H", "2a", 0.3432, 0.6363, 0.8225], ["H", "2a", 0.3495, 0.3839, 0.7371], ["H", "2a", 0.4253, 0.5108, 0.2047], ["H", "2a", 0.4646, 0.7993, 0.5193], ["H", "2a", 0.4799, 0.2196, 0.2766], ["H", "2a", 0.4915, 0.3879, 0.8516], ["H", "2a", 0.4839, 0.1571, 0.0085], ["O", "2a", 0.2456, 0.2487, 0.1916], ["O", "2a", 0.3593, 0.971, 0.3857], ["O", "2a", 0.4357, 0.3306, 0.0158]], "relaxed_in": "r²SCAN+rVV10", "starting_structure": "a measured one from the Crystallography Open Database"}, "ground_state": {"method": "r²SCAN+rVV10", "program": "dft", "energy_above_hull_meV_per_atom": 183, "band_gap_eV": 2.69, "magnetic_order": "none"}, "notes_on_the_results": {"notes": ["Spin–orbit coupling doesn't change the gap in r²SCAN on this structure, and so is taken not to change HSE06's.", "The remaining notes are on the crystal's structure and ground state.", "Its volume ends 5% smaller than in the measured structure from which it began. The calculation leaves out thermal and zero-point expansion."]}, "run_times": {"this_property": ["HSE06 single point with band energies (74 atoms, 18 k-points, bands at 7 k-points): 28 s on 32 vCPUs (AMD EPYC).", "r²SCAN single point, 2 runs (74 atoms): 18 s (18 k-points) and 42 s (60 k-points) on 16 vCPUs (Intel Xeon).", "r²SCAN single point with band energies, 3 runs (74 atoms, 18 k-points): from 20 s (bands at 15 k-points) to 30 s (bands at 41 k-points) on 16 vCPUs, summing to 71 s.", "r²SCAN+SOC single point with band energies (74 atoms, 18 k-points, with a search for the band edges over many further k-points): 8.2 min on 16 vCPUs (Intel Xeon).", "Together these used 3.0 vCPU-hours.", "Of these, the runs added for a study of the band edges with spin–orbit coupling (methods run: r²SCAN, r²SCAN+SOC) used 2.8 vCPU-hours.", "A calculation may also rest on runs that weren't added for it."]}}